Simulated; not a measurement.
{"formula": "La2O2(SO4)", "space_group": "C2/c", "property": "point defect", "of": {"defect": "Ca on La's site"}, "method": {"name": "HSE06 supercell at one k-point, with the atoms held where r²SCAN left them after a search in PBEsol, and corrected for its size", "program": "VASP 6.6.1, with our DFT code for the band gap and the permittivities, and pydefect 0.10.1 for the correction", "known_error": "Only two deep acceptors' levels were checked, which were 0.06 and 0.13 eV deeper than measured."}, "notes": ["Charges from +3 to −1 were calculated, in a supercell of 72 atoms whose images lie 9.6 Å apart. There, at one mean-value k-point, away from Γ, VASP relaxed 14 defect structures with PBEsol, and then, with r²SCAN, the best at each charge that the defect held. A relaxation stops, often at its first step in the second functional, once it is predicted to gain under 4 meV more in the first or 8 meV in the second, and that gain is counted. One that runs out of steps may have up to 50 meV left. The size correction (after Kumagai and Oba) uses a static permittivity of 10.3 to 17.3 by axis.", "This Ca has no valence electron left to give once the defect's charge is −1, so at +1 the further holes are on the host's atoms. Only the nearest neighbours are listed, so longer bonds may be left out.", "The remaining notes are on the crystal's structure and ground state.", "The gap in r²SCAN is typically 20 to 30% too narrow, by our tests."], "caution": "Some of these results are doubtful; see the notes after them.", "values": {"host_band_gap_eV": 6.79, "stable_charges": [2, 1, -1], "transition_levels": [{"charges": "+2/+1", "above_valence_band_eV": 1.0, "below_conduction_band_eV": 5.79}, {"charges": "+1/-1", "above_valence_band_eV": 1.28, "below_conduction_band_eV": 5.51}]}, "structure": {"cell": {"a": 14.409, "b": 4.288, "c": 8.389, "beta": 107.05}, "sites": [["La", "8f", 0.1673, 0.0057, 0.0836], ["S", "4e", 0, 0.442, 0.25], ["O", "8f", 0.001, 0.2387, 0.3941], ["O", "8f", 0.0888, 0.3657, 0.7931], ["O", "8f", 0.2473, 0.4869, 0.6236]], "relaxed_in": "r²SCAN", "starting_structure": "a calculated one from the Materials Project"}, "ground_state": {"method": "r²SCAN", "program": "our DFT code", "energy_above_hull_meV_per_atom": 0, "magnetic_order": "none"}, "notes_on_the_results": {"notes": ["VASP then ran HSE06 on four of the defect's structures and on the perfect cell, with the atoms held. Those are the states that were stable in r²SCAN or might become so, and the hybrid hasn't tested any other charge. The valence-band top is the perfect cell's highest level, moved by r²SCAN's step from its k-point to the true top, and the gap of 6.8 eV is HSE06's by our DFT code.", "As the Fermi level rises through the gap, the defect's charge goes from +2 to +1, then −1. (+2/+1) lies 1.00 eV above the valence-band top and 5.79 eV below the conduction-band bottom. (+1/−1) lies 1.28 eV above the valence-band top and 5.51 eV below the conduction-band bottom. It takes more than one electron at once (negative U), and there the charge 0 lies 0.49 eV higher.", "Counting from the valence-band top, the study from r²SCAN's energies, in the same gap, has (+2/+1) at 0.96 eV; (+1/−1) at 1.21 eV.", "At a charge of −1, it has 8 O at 2.39 to 2.88 Å, where La had 8 O at 2.38 to 2.84 Å. At a charge of +1, it has 8 O at 2.35 to 2.72 Å, where La had 8 O at 2.38 to 2.84 Å, and lies 0.3 Å off the site, and 2 O atoms have moved 0.7 Å off their sites, and two O have formed a bond of 1.52 Å. At a charge of +2, with one unpaired electron and 95% of the atoms' spin on two O, it has 8 O at 2.39 to 2.72 Å, where La had 8 O at 2.38 to 2.84 Å, and lies 0.5 Å off the site, and 2 O atoms have moved 0.8 Å off their sites, and two O have formed a bond of 1.35 Å.", "At a charge of +2, HSE06 leaves a force of 1.2 eV/Å, net of any in the perfect cell, on an atom, so that state might gain up to some tenths of an eV by relaxing.", "Much of the conduction-band bottom lies on La, whose 4f levels r²SCAN misplaces, so the defect's levels are less sure than usual.", "HSE06 often makes so wide a gap too narrow, by a few tenths of an eV or, in the widest, by over 2 eV, so levels may lie further from one edge or both than is given, and one just inside the true gap may be missed."]}, "run_times": {"this_property": ["Our DFT code, r²SCAN single point (18 atoms, 36 k-points): 9 s on 4 vCPUs (AMD EPYC).", "Our DFT code, HSE06 single point with band energies (18 atoms, 30 k-points, bands at 3 k-points): 90 s on 16 vCPUs (AMD EPYC).", "Our DFT code, r²SCAN single point with band energies (18 atoms, 80 k-points, bands at 4 k-points): 16 s on 4 vCPUs (AMD EPYC).", "Our DFT code, r²SCAN DFPT Γ-point phonons, permittivity and Born charges with their ground state (18 atoms, 36 k-points, further k-points of its own for the field's response): 34 s on 16 vCPUs (AMD EPYC).", "pydefect, finite-size charge corrections, 28 runs: 2 to 4 s each on 4 vCPUs, summing to 85 s.", "Its runs, timed or not, include those on the perfect crystal, and the semilocal search for the defect's structures."]}}